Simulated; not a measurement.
{"formula": "C14H15ClO2S", "space_group": "P-1", "property": "band gap", "method": {"name": "HSE06, without phonons or spin–orbit coupling, but for the values that name the coupling", "program": "dft", "known_error": "In our tests on crystals of molecules or rare-gas atoms, HSE06's gap was 2 to 4.6 eV narrower than our G₀W₀'s and 3.8 narrower than one measured band gap, though 0.3 above one edge of absorption."}, "notes": ["Coordinates of k are in the reciprocal axes of the conventional cell."], "values": {"band_gap_eV": 4.33, "gap_type": "indirect", "valence_top_at": "zone-boundary point k = (0, 0.5, 0.5)", "conduction_bottom_at": "zone-boundary point k = (0.5, −0.5, 0)", "least_direct_gap_eV": 4.4, "least_direct_gap_at": "zone-boundary point k = (0.5, −0.5, 0)", "band_gap_with_spin_orbit_eV": 4.33}, "structure": {"cell": {"a": 6.262, "b": 8.873, "c": 11.757, "alpha": 74.26, "beta": 77.9, "gamma": 88.01}, "sites": [["C", "2i", 0.0077, 0.2597, 0.3849], ["C", "2i", 0.0261, 0.921, 0.8516], ["C", "2i", 0.0511, 0.4349, 0.3248], ["C", "2i", 0.0587, 0.9399, 0.1301], ["C", "2i", 0.0577, 0.2032, 0.8253], ["C", "2i", 0.09, 0.6856, 0.134], ["C", "2i", 0.123, 0.2301, 0.4911], ["C", "2i", 0.2384, 0.9269, 0.785], ["C", "2i", 0.2721, 0.2085, 0.7603], ["C", "2i", 0.2776, 0.7661, 0.068], ["C", "2i", 0.2794, 0.4708, 0.343], ["C", "2i", 0.3381, 0.3236, 0.4354], ["C", "2i", 0.3563, 0.0687, 0.7414], ["C", "2i", 0.481, 0.7178, -0.0002], ["H", "2i", 0.0264, 0.276, 0.5628], ["H", "2i", 0.0651, 0.1889, 0.1111], ["H", "2i", 0.0759, 0.4954, 0.6356], ["H", "2i", 0.0863, 0.192, 0.323], ["H", "2i", 0.1659, 0.7718, 0.5892], ["H", "2i", 0.1467, 0.1058, 0.5308], ["H", "2i", 0.2745, 0.576, 0.3747], ["H", "2i", 0.3114, 0.8201, 0.7693], ["H", "2i", 0.3688, 0.3161, 0.7268], ["H", "2i", 0.4011, 0.4936, 0.2581], ["H", "2i", 0.4146, 0.3527, 0.5024], ["H", "2i", 0.4011, 0.3283, 0.9432], ["H", "2i", 0.4428, 0.6265, 0.9605], ["H", "2i", 0.4545, 0.2543, 0.3888], ["H", "2i", 0.4442, 0.1816, 0.0723], ["O", "2i", 0.1833, 0.5441, 0.8454], ["O", "2i", 0.2623, 0.9206, 0.0664], ["S", "2i", 0.0469, 0.4828, 0.1643], ["Cl", "2i", 0.3773, 0.9301, 0.3408]], "relaxed_in": "r²SCAN+rVV10", "starting_structure": "a measured one from the Crystallography Open Database"}, "ground_state": {"method": "r²SCAN+rVV10", "program": "dft", "energy_above_hull_meV_per_atom": 193, "band_gap_eV": 3.55, "magnetic_order": "none"}, "notes_on_the_results": {"notes": ["Spin–orbit coupling doesn't change the gap in r²SCAN on this structure, and so is taken not to change HSE06's."]}, "run_times": {"this_property": ["HSE06 single point with band energies (66 atoms, 12 k-points, bands at 6 k-points): 35 s on 32 vCPUs (Intel Xeon).", "r²SCAN single point, 2 runs (66 atoms): 12 s (16 k-points) and 52 s (72 k-points) on 16 vCPUs (Intel Xeon).", "r²SCAN single point with band energies, 2 runs (66 atoms, 16 k-points): 27 s (bands at 45 k-points) and 45 s (bands at 82 k-points) on 16 vCPUs (Intel Xeon).", "r²SCAN+SOC single point with band energies (66 atoms, 16 k-points, with a search for the band edges over many further k-points): 28 s on 16 vCPUs (Intel Xeon).", "Together these used 62 vCPU-minutes.", "Of these, the runs added for a study of the band edges with spin–orbit coupling (methods run: r²SCAN, r²SCAN+SOC) used 44 vCPU-minutes.", "A calculation may also rest on runs that weren't added for it."]}}